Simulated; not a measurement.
{"formula": "Co3Ni2Ga3", "space_group": "Pm", "property": "orbital make-up of the electronic states", "method": {"name": "r²SCAN, with Löwdin's projections of the states", "program": "our DFT code", "known_error": "In our tests on 61 crystals, our DFT code and VASP agreed within 0.05 eV on a centre and 1 point on a share nine times in ten, but another choice of orbitals often changes a share by 10 to 60% of itself, and typically moves a centre by 0.1 eV, or by 0.3 for an early metal's d and 0.7 for a metal's p."}, "notes": ["Our DFT code projects the states on free atoms' orbitals, made orthogonal by Löwdin's method, and our own script averages over energy, so counts and shares are approximate.", "A shell's centre is the mean energy of the middle 80% of its filled states, over all its element's atoms, and its marks are the means around their 10% and 90% points. Its count includes its share of the bonds, so a formally empty shell has one too.", "Energies are from the Fermi level, and states are counted down to −12 eV, or −17 for Ga 4s and Ga 4p. A shell may have gaps between its marks, so its centre is a mean and needn't be a level. Weight in a distant band can pull a mark far out, and the centre too.", "Densities of states are of both spins, and are converged to about 5%, except beside narrow peaks and in dips. Those at the Fermi level are averaged over about 0.1 eV, so beside a steep edge they take in its tail.", "The rest of the states lies in shells that aren't named, such as most elements' outer s, or in no orbital, as between the atoms. Most metals' empty p shells aren't projected on, so their neighbours' counts and shares take in part of that weight.", "The remaining notes are on the crystal's structure and ground state.", "r²SCAN puts the magnetic metals Cr, Fe and Co too low in energy beside many of their compounds, so one that has been made can seem unstable, most of all where that element is among its competing phases.", "r²SCAN can give a metal moments that are too large, or that the real one lacks, and can choose the wrong order."], "structure": {"cell": {"a": 4.952, "b": 4.054, "c": 4.986, "beta": 109.95}, "sites": [["Co", "1a", 0, 0, 0], ["Co", "1a", 0.5041, 0, 0.0089], ["Co", "1b", 0.7472, 0.5, 0.2588], ["Ni", "1a", 0.4999, 0, 0.5067], ["Ni", "1b", 0.2334, 0.5, 0.7477], ["Ga", "1a", -0.0006, 0, 0.502], ["Ga", "1b", 0.2524, 0.5, 0.2455], ["Ga", "1b", 0.7328, 0.5, 0.764]], "relaxed_in": "r²SCAN", "starting_structure": "a calculated one from the Open Quantum Materials Database"}, "values": {"filled_shells": {"Co 3d": {"electrons_per_atom": 7.8, "centre_eV": -2.72, "lower_mark_eV": -4.7, "upper_mark_eV": -0.9}, "Ni 3d": {"electrons_per_atom": 8.9, "centre_eV": -2.28, "lower_mark_eV": -4.0, "upper_mark_eV": -1.1}, "Ga 4s": {"electrons_per_atom": 1.2, "centre_eV": -7.81, "lower_mark_eV": -10.7, "upper_mark_eV": -3.7}, "Ga 4p": {"electrons_per_atom": 2.6, "centre_eV": -4.54, "lower_mark_eV": -8.7, "upper_mark_eV": -1.4}}, "states_at_the_fermi_level_per_eV_per_atom": 0.46, "mean_states_per_eV_per_atom_in_ranges_from_the_fermi_level": {"−1.5 to 0 eV": 0.79, "−0.3 to 0 eV": 0.47, "0 to 0.3 eV": 0.54, "0 to 1.5 eV": 0.59}, "shares_at_the_fermi_level_percent": {"Co 3d": 50, "Ni 3d": 26, "Ga 4p": 15, "Ga 4s": 3, "the rest": 6}, "states_at_the_fermi_level_per_eV_per_atom_of_its_element": {"Co 3d": 0.61, "Ni 3d": 0.49, "Ga 4s": 0.035, "Ga 4p": 0.19}}, "ground_state": {"method": "r²SCAN", "program": "our DFT code", "energy_above_hull_meV_per_atom": 52, "magnetic_order": "ferromagnetic"}, "notes_on_the_results": {"notes": ["Within 1.5 eV of the Fermi level the density of states, per eV and atom and averaged over about 0.1 eV, is highest (1.52) at the lower end of that range. Within 1.5 eV of the Fermi level it is lowest (0.34) at the upper end of that range."]}, "run_times": {"this_property": ["Our DFT code, r²SCAN single point with density of states (8 atoms, 576 k-points, 3,136-point k-mesh for the density of states, spin-polarised): 3.8 min on 16 vCPUs (Intel Xeon)."]}}